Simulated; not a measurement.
{"fragment": "SiH(CH3)3", "formula": "SiC3H10", "covered_by": "Si*, 12 in the cell, or 10.7 a nm²", "face": "Mo(110)", "about": "Part of a network of reactions for the thermal atomic layer deposition of Mo on itself. The slab was cut from the crystal at rev-vdW-DF2's lattice (a = 3.149 Å), and is 6.7 Å thick, with its lowest 50% of atoms held. In rev-vdW-DF2's tests of this slab with Cl, CO and an adatom, a finer k-mesh than the energies' moved an energy of adsorption by up to 0.03 eV (1.5%), a wider cell (where the site was the same) by 0.02 eV (0.8%), and more held layers by 0.02 eV (0.9%), where the percentages are of those energies' mean size. ", "method": "Plane-wave PAW DFT in our DFT code. rev-vdW-DF2 made the structures and vibrations, from starts that learned potentials proposed, and r²SCAN+rVV10, optB88-vdW and RPBE are single points on those structures. optB88-vdW is close kin to rev-vdW-DF2, so their agreement shows little. RPBE has no dispersion, so it binds large fragments too weakly, to the slab and to each other. A star marks what is adsorbed. Energies are electronic, with no zero-point energy unless they say so. PET-MAD ran with D3 dispersion. The slab is Mo64, with its lowest 32 atoms held, in a cell of 1.12 nm² by 27.5 Å, with a dipole correction. Its k-mesh is 2×2 shifted for structures and 3×3 for energies, which are extrapolated from a Gaussian smearing of 0.2 eV. Each energy had a search for lower electronic states. rev-vdW-DF2's also tested for a magnet, and the other methods have spin only where it found one. In a bond or a structure the slab's atoms are marked (s) and the layer's (l), and z is from the slab's highest atom under the layer alone. Atoms count as bonded within 1.22 times the sum of their covalent radii plus 0.1 Å, and hollows of different stacking aren't told apart. Wavenumbers are with the slab held still, so by the reduced mass the stretch of a bond to one of its atoms is too low, by up to about half where that atom is much the lighter. The layer is held still too, so the stretch of a heavy atom's bond to one of its light atoms can be several times too low. The layer serves as the surface. Its atoms stay near their places in the lowest arrangement found in which all touch the slab, and none of the slab's moves by over about 1.8 Å. Each energy is taken against that layer alone. Whatever the equation names is added to the whole layer. Whether such a layer would form, or last at a process's temperature, isn't tested here.", "the_layer_alone_in_rev-vdW-DF2": {"copies_by_their_bonds": {"Si to 4 Mo": 8, "Si to 3 Mo": 4}, "contacts_of_bonding_length_between_copies": {"Si–Si": 12}}, "known_errors": ["Against 9 binding energies of H, O and small molecules on Ru, Rh and Ir, derived from measurements, the mean absolute error was 0.33 eV (29% of the mean size) in rev-vdW-DF2, 0.49 (43%) in r²SCAN+rVV10, 0.33 (29%) in optB88-vdW and 0.29 (25%) in RPBE. In rev-vdW-DF2, all of them were too strong. RPBE's error is mostly that of NH₃ and two alkanes, which it binds too weakly or not at all. In rev-vdW-DF2, 7 differences between them of over 0.2 eV (0.61 on average) were 25% off, and 100% had the right sign. So rev-vdW-DF2 missed our pass mark (0.2 eV and 25%, with differences under 50% off and 85% right in sign). Trends between faces are barely tested. No measured case had a halogen, a precursor or a large ligand, or was on Mo or a compound.", "That check is of clean faces. Among spectators only two values were checked, water's binding among O on Ru and CO's barrier to burning among O on Rh (with 0.44 of a layer, against the measured 0.5), and the mean absolute error was 0.18 eV (20% of the mean size) in rev-vdW-DF2, 0.33 (37%) in r²SCAN+rVV10, 0.18 (21%) in optB88-vdW and 0.27 (30%) in RPBE. These are too few for a pass.", "A lower arrangement may exist. A fragment that is no step's reactant has seldom had such a start.", "Of 161 random states and tops on covered faces, a search twice as long from another seed found one lower by over 0.1 eV for 29 (18%), by 1.12 eV at most, and only a higher one for 25. It found one for 1 of the 2 that had none.", "In 14 random cases with no spin in the narrower cells, VASP's r²SCAN+rVV10 gave the saddles' heights over their two ends within 0.008 eV of this program's on average (1.0% of their mean size), and 0.04 eV at worst."], "search": "The learned potential PET-MAD relaxed 112 starts, and then 64 changes to the lowest. The starts brought the free molecule down onto the layer, so a lower form may lie behind a barrier. Another learned potential relaxed the lowest again, with more starts. DFT relaxed 5 of the proposed structures.", "reaction": "SiH(CH3)3(g) → SiH(CH3)3*", "its_energy_eV": {"covered": {"rev-vdW-DF2": -0.47, "r²SCAN+rVV10": -0.48, "optB88-vdW": -0.57, "RPBE": 0.24, "range": "0.81 eV, 184% of their mean size (0.10 eV without RPBE)", "signs": "differ, but only by RPBE's"}}, "in_rev-vdW-DF2": {"bonded": "no bond to the slab", "bonds_to_the_slab_Å": "none, and the nearest contact is 3.06 Å", "own_bonds_Å": {"C1–Si5": 1.88, "Si5–H6": 1.51, "Si5–C7": 1.88, "Si5–C11": 1.88}, "bader_charge_e": -0.04, "bader_charges_e": {"C1": -0.71, "Si5": 2.74, "C7": -0.71, "C11": -0.71}, "work_function_eV": {"the_layer_alone": 5.19, "with_it": 4.93}, "wavenumbers_cm-1": "22 30 38 59 84 86 155 169 174 198 200 239 599 603 605 661 692 694 823 826 840 870 872 1234 1235 1245 1397 1399 1400 1410 1410 1418 2061 2932 2932 2933 3004 3005 3007 3007 3008 3009", "structure_Å": "C1 0.00 0.00 5.62; H2 -0.04 -0.03 6.72; H3 -0.93 -0.46 5.24; H4 0.84 -0.63 5.30; Si5 0.20 1.76 5.00; H6 0.24 1.74 3.50; C7 1.82 2.50 5.62; H8 1.83 2.55 6.72; H9 1.96 3.52 5.23; H10 2.68 1.90 5.30; C11 -1.26 2.82 5.55; H12 -1.31 2.86 6.65; H13 -2.21 2.41 5.18; H14 -1.16 3.85 5.18"}, "notes": ["So that value says nothing of the layer's effect, and isn't given."], "run_times": ["a search for a fragment's layers with the learned potential PET-MAD (89 atoms): 1,412 s on 16 vCPUs (AMD EPYC).", "anneals by molecular dynamics, and relaxations with a learned potential, and not DFT (76 atoms): 113 s on one shared H100.", "relaxations with a learned potential, and not DFT, 2 runs (76 to 90 atoms): 1 to 23 s each on one shared H100.", "rev-vdW-DF2 relaxation of a slab in our DFT code, 9 runs (76 to 90 atoms): 47 to 1,003 s each on 16 vCPUs (AMD EPYC, Intel Xeon).", "rev-vdW-DF2 single point on a slab in our DFT code, with a search for lower electronic states, 4 runs (76 to 90 atoms): 39 to 344 s each on 16 vCPUs (AMD EPYC).", "a search for a fragment's poses with the learned potential PET-MAD (90 atoms): 461 s on 16 vCPUs (AMD EPYC).", "r²SCAN+rVV10 single point on a slab in our DFT code, with a search for lower electronic states, 2 runs (76 to 90 atoms): 149 to 261 s each on 16 vCPUs (AMD EPYC).", "optB88-vdW single point on a slab in our DFT code, with a search for lower electronic states, 2 runs (76 to 90 atoms): 47 to 88 s each on 16 vCPUs (AMD EPYC).", "RPBE single point on a slab in our DFT code, with a search for lower electronic states, 2 runs (76 to 90 atoms): 33 to 46 s each on 16 vCPUs (AMD EPYC).", "rev-vdW-DF2 force constants of an adsorbate by finite differences in our DFT code, 3 runs (90 atoms): 597 to 1,133 s each on 16 vCPUs (AMD EPYC, Intel Xeon)."]}